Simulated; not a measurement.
{"material": "amorphous SiO₂/largely crystalline HfO₂ with an oxide layer of 75% Tc and 25% Ge", "family": "dipole layers between amorphous silica and largely crystalline hafnia", "design": {"dopant": "Ge", "codopant": "Tc", "share": 75}, "added_cations_1e14_per_cm2": {"Ge": 1.81, "Tc": 5.44}, "method": "Learned potentials made this structure. NEP89 quenched the two films, and PET-MAD relaxed them, and then, with every mass set to 25 u, melted the middle of the stack at 5000 K, held it at 3200 K for 4.5 ps, cooled it to 1400 K in 9 ps and then to 100 K, and relaxed it. r²SCAN at 500 eV (PAW, Γ point, dipole correction) then relaxed it for up to 12 steps, towards 0.12 eV/Å. Atoms tagged 0 stayed where the potentials put them, and those tagged 2 moved as one body. The undoped stacks' and crystalline oxides' values were calculated beforehand in the DFT code, with the same PAW files. A threshold shift is the vacuum step of a blank, which is the same stack with a layer of HfO₂, less this stack's. In trials with Tc alone, no chain of bonds joined the silica to the hafnia in 8 of 11 cells. The shift of such a cell is that of two separate faces with the oxide between them, and not of a bonded gate stack.", "check_against_measurements": "This method missed its check: for six elements, differences between mean shifts were 0.32 V off, where 0.25 was allowed and predicting no change gives 0.44. That supports a large change's direction, and not its size. The other quantities are unchecked. No measured shift was compared for Ge. No measured shift was compared for Tc.", "limits": "There is no silicon channel, gate metal or fixed charge, and the layer was put at the interface by hand. The potentials have no explicit long-range electrostatics. PET-MAD's energies favour large dipoles more than r²SCAN's do, so it probably exaggerates differences between layers. The slab's free faces can set its gap. The melt's height is fixed by an assumed volume for each oxide, which the added thickness mostly repeats.", "note": "This is one small glass. Its step scatters from glass to glass by 0.6 to 1.2 V, depending on the layer, so only the mean of many is a prediction. A state's shares are as the DFT code divides it among the atoms, and another division would give other shares.", "zero_of_the_shifts": "The blank only adds HfO₂ to HfO₂, which should shift nothing, yet its vacuum step lies 0.26 ± 0.05 V from that of the stack with no layer, for an unknown cause. So the zero of these shifts is unsure by about that much, and those from the blank were mostly more negative than the measured ones.", "left_out_of_the_mean_because": "the gap was under 0.2 eV", "r2SCAN": {"vacuum_step_hafnia_less_silica_eV": -3.635, "slab_gap_eV": 0.038, "highest_filled_state_shares": {"Si": 0.04, "O": 0.95, "Hf": 0.0, "Ge": 0.0, "Tc": 0.01}, "lowest_empty_state_shares": {"Si": 0.0, "O": 0.48, "Hf": 0.01, "Ge": 0.0, "Tc": 0.5}, "threshold_shift_V": 1.723, "largest_force_left_eV_per_angstrom": 0.191, "dopants": {"Ge": {"effective_coordination_number": 4.63, "oxygen_bond_angstrom": 1.817, "share_of_its_oxygens_on_Si": 0.0, "share_of_its_oxygens_on_Hf": 0.6}, "Tc": {"effective_coordination_number": 3.75, "oxygen_bond_angstrom": 1.714, "share_of_its_oxygens_on_Si": 0.04, "share_of_its_oxygens_on_Hf": 0.17}}, "Si_O_Si_bridges": 48, "oxygens_on_one_Si": 1, "O_O_bonds": 0}, "structure_from_the_learned_potentials": {"cell_angstrom": [10.5, 10.5, 32.0], "elements": "Si Si O O O O Si Si O Si Si Si O O Si O O O O O Si Si Si O Si Si O O Si Si O Si O O O O O Si Si O O O O O O O O O O O Si O Si O O O Si O O O Si O O O O O O O O Si Si O O O O O O O O Hf Hf O Hf Hf O O Hf O O Hf Hf O O O Hf O O O O O O O Hf O O Hf Hf Hf Hf O O Hf Hf O O O Hf Hf O O O O O O Hf O O Hf Hf O O O O Hf O O Hf O O O Hf O Hf O O O O O O O Ge O Tc O O Tc Tc O O O O O Tc O O O Tc Ge O O O Tc O O O O O", "tags": "010100010111011111010101011000001110111100011011101101011010000110011010122222112222222112211212121211111112222112212221112122121212211111221111111111111111111111111111111111111", "positions_angstrom": [[0.085, 1.847, 6.493], [0.976, 8.051, 9.477], [5.733, 1.923, 9.155], [9.688, 2.098, 12.505], [9.48, 2.924, 5.862], [9.494, 8.159, 6.433], [8.336, 3.964, 6.488], [8.729, 7.947, 12.79], [6.788, 7.422, 6.203], [3.963, 9.172, 12.83], [6.986, 1.112, 9.691], [1.22, 8.379, 12.499], [6.843, 3.628, 5.914], [3.494, 4.976, 11.947], [3.205, 6.262, 12.866], [2.379, 9.307, 13.225], [1.212, 4.403, 10.53], [7.81, 8.906, 13.75], [8.656, 5.58, 6.384], [8.261, 5.572, 10.684], [0.212, 9.227, 6.784], [0.189, 3.354, 11.686], [4.4, 2.756, 8.76], [1.691, 7.422, 18.505], [8.275, 7.118, 6.865], [8.787, 6.933, 9.95], [1.172, 8.762, 10.921], [4.267, 8.167, 5.421], [3.259, 9.254, 6.172], [3.869, 7.798, 8.54], [1.657, 8.867, 6.06], [5.261, 3.991, 6.175], [5.113, 3.495, 14.613], [10.086, 4.649, 12.509], [0.457, 3.78, 20.524], [4.216, 2.88, 5.55], [1.727, 6.837, 12.646], [5.47, 9.318, 10.523], [8.546, 5.052, 12.25], [3.641, 3.219, 10.092], [1.594, 2.156, 5.944], [10.28, 0.24, 6.297], [2.362, 7.375, 8.968], [4.923, 7.986, 9.767], [7.24, 1.6, 11.194], [8.092, 7.309, 8.485], [8.381, 1.34, 8.966], [4.229, 7.525, 12.78], [7.338, 0.98, 13.516], [3.715, 9.208, 7.742], [8.062, 2.122, 12.495], [8.654, 8.06, 11.138], [5.203, 6.975, 6.1], [7.637, 3.736, 12.658], [8.313, 3.641, 8.069], [6.506, 9.333, 11.761], [6.696, 9.986, 13.242], [0.012, 2.103, 8.094], [10.368, 6.883, 9.563], [4.516, 6.73, 7.54], [3.172, 1.799, 6.221], [5.078, 5.465, 5.475], [3.427, 1.845, 7.832], [1.747, 2.796, 12.136], [9.639, 3.221, 10.395], [3.462, 0.288, 5.664], [4.916, 3.97, 7.787], [4.123, 9.825, 11.33], [6.366, 10.118, 9.451], [9.313, 2.744, 8.962], [2.574, 3.855, 11.134], [0.502, 9.185, 8.402], [9.812, 6.01, 19.038], [4.343, 4.252, 24.766], [1.866, 2.497, 26.524], [4.675, 6.002, 26.578], [9.925, 2.495, 26.578], [1.867, 5.999, 26.524], [5.683, 2.542, 22.751], [9.409, 6.083, 21.18], [3.232, 9.499, 25.051], [7.115, 9.5, 26.522], [5.82, 7.748, 26.152], [0.569, 4.244, 26.153], [4.343, 0.75, 24.767], [1.815, 7.75, 24.565], [0.568, 7.745, 26.152], [5.614, 9.478, 22.759], [1.638, 4.682, 18.052], [0.571, 0.745, 26.153], [8.483, 9.498, 25.05], [6.677, 4.65, 17.444], [5.673, 6.182, 22.363], [9.595, 0.746, 24.766], [4.267, 2.472, 21.22], [7.066, 7.745, 24.565], [2.945, 9.485, 22.907], [1.866, 9.497, 26.524], [0.168, 7.791, 20.958], [7.117, 6.0, 26.525], [5.33, 0.794, 21.002], [8.094, 0.771, 21.078], [6.841, 4.267, 22.424], [2.518, 3.052, 15.343], [8.331, 4.297, 21.01], [1.606, 7.76, 22.416], [1.542, 4.174, 22.472], [3.232, 6.001, 25.051], [5.818, 0.748, 26.153], [4.674, 9.498, 26.577], [7.113, 2.497, 26.522], [4.196, 9.584, 21.23], [9.485, 9.543, 21.176], [9.926, 5.996, 26.575], [1.815, 4.248, 24.568], [6.056, 2.034, 18.821], [8.482, 2.495, 25.052], [8.483, 5.996, 25.05], [4.672, 2.502, 26.579], [8.224, 9.446, 22.868], [2.969, 2.563, 22.821], [0.42, 5.857, 22.506], [9.593, 4.244, 24.767], [8.17, 2.549, 22.906], [3.233, 2.5, 25.05], [7.065, 0.747, 24.566], [0.457, 9.477, 22.735], [5.818, 4.249, 26.154], [9.358, 2.403, 21.187], [7.063, 4.25, 24.568], [8.182, 6.042, 22.915], [1.815, 0.75, 24.566], [9.594, 7.747, 24.763], [6.834, 7.851, 22.474], [8.116, 7.618, 20.91], [2.958, 5.882, 22.837], [6.744, 0.78, 22.51], [8.746, 9.415, 19.264], [4.344, 7.75, 24.764], [9.925, 9.496, 26.577], [1.463, 0.719, 22.492], [0.36, 2.524, 22.718], [4.159, 5.905, 21.086], [5.878, 8.489, 20.456], [2.629, 0.57, 16.966], [1.274, 9.988, 18.958], [9.956, 3.172, 16.412], [6.426, 9.792, 18.015], [5.153, 1.225, 16.401], [7.152, 7.158, 18.314], [7.201, 8.67, 19.27], [3.237, 2.371, 19.212], [5.839, 6.078, 17.698], [7.852, 1.543, 16.79], [1.008, 2.082, 18.424], [6.376, 1.024, 17.517], [2.564, 0.502, 18.627], [4.681, 6.174, 19.049], [4.121, 4.599, 16.951], [3.939, 10.013, 19.038], [0.192, 6.55, 16.405], [0.088, 0.745, 20.947], [9.844, 1.935, 17.537], [10.112, 0.397, 16.926], [8.318, 6.407, 13.151], [3.169, 7.739, 21.014], [0.674, 6.214, 17.964], [1.786, 3.464, 19.356], [5.125, 9.838, 13.802], [3.268, 5.673, 14.429], [5.365, 4.176, 20.922], [3.76, 4.167, 15.322], [10.256, 8.419, 13.164], [5.358, 6.828, 16.281], [2.795, 0.673, 20.985], [9.01, 2.339, 19.044], [2.809, 4.326, 20.733]]}, "structure_after_r2SCAN": {"cell_angstrom": [10.5, 10.5, 32.0], "elements": "Si Si O O O O Si Si O Si Si Si O O Si O O O O O Si Si Si O Si Si O O Si Si O Si O O O O O Si Si O O O O O O O O O O O Si O Si O O O Si O O O Si O O O O O O O O Si Si O O O O O O O O Hf Hf O Hf Hf O O Hf O O Hf Hf O O O Hf O O O O O O O Hf O O Hf Hf Hf Hf O O Hf Hf O O O Hf Hf O O O O O O Hf O O Hf Hf O O O O Hf O O Hf O O O Hf O Hf O O O O O O O Ge O Tc O O Tc Tc O O O O O Tc O O O Tc Ge O O O Tc O O O O O", "tags": "010100010111011111010101011000001110111100011011101101011010000110011010122222112222222112211212121211111112222112212221112122121212211111221111111111111111111111111111111111111", "positions_angstrom": [[0.085, 1.847, 6.493], [0.979, 8.053, 9.464], [5.733, 1.923, 9.155], [9.689, 2.113, 12.51], [9.48, 2.924, 5.862], [9.494, 8.159, 6.433], [8.336, 3.964, 6.488], [8.737, 7.946, 12.779], [6.788, 7.422, 6.203], [3.971, 9.206, 12.793], [6.983, 1.116, 9.687], [1.231, 8.374, 12.503], [6.843, 3.628, 5.914], [3.493, 4.98, 11.958], [3.251, 6.297, 12.836], [2.392, 9.314, 13.217], [1.216, 4.463, 10.561], [7.812, 8.899, 13.75], [8.656, 5.58, 6.384], [8.28, 5.578, 10.688], [0.212, 9.227, 6.784], [0.191, 3.362, 11.696], [4.4, 2.756, 8.76], [1.778, 7.722, 17.53], [8.275, 7.118, 6.865], [8.794, 6.941, 9.934], [1.191, 8.729, 10.93], [4.267, 8.167, 5.421], [3.259, 9.254, 6.172], [3.869, 7.798, 8.54], [1.657, 8.867, 6.06], [5.261, 3.991, 6.175], [5.168, 3.423, 14.082], [10.095, 4.658, 12.525], [1.054, 3.889, 20.074], [4.216, 2.88, 5.55], [1.752, 6.838, 12.729], [5.473, 9.326, 10.502], [8.553, 5.065, 12.241], [3.633, 3.213, 10.1], [1.594, 2.156, 5.944], [10.28, 0.24, 6.297], [2.362, 7.375, 8.968], [4.91, 7.989, 9.782], [7.221, 1.599, 11.203], [8.092, 7.309, 8.485], [8.395, 1.346, 9.002], [4.255, 7.56, 12.709], [7.362, 0.963, 13.509], [3.715, 9.208, 7.742], [8.062, 2.121, 12.482], [8.655, 8.06, 11.139], [5.203, 6.975, 6.1], [7.657, 3.741, 12.654], [8.313, 3.641, 8.069], [6.504, 9.303, 11.753], [6.703, 9.976, 13.216], [0.012, 2.103, 8.094], [10.375, 6.881, 9.576], [4.516, 6.73, 7.54], [3.172, 1.799, 6.221], [5.078, 5.465, 5.475], [3.427, 1.845, 7.832], [1.744, 2.815, 12.136], [9.676, 3.228, 10.391], [3.462, 0.288, 5.664], [4.916, 3.97, 7.787], [4.142, 9.882, 11.312], [6.389, 10.115, 9.449], [9.313, 2.744, 8.962], [2.578, 3.859, 11.132], [0.502, 9.185, 8.402], [10.272, 6.027, 18.545], [4.946, 4.323, 24.306], [2.47, 2.567, 26.063], [5.279, 6.072, 26.117], [10.529, 2.565, 26.118], [2.47, 6.07, 26.064], [6.29, 2.607, 22.294], [10.017, 6.133, 20.716], [3.836, 9.569, 24.59], [7.719, 9.571, 26.062], [6.424, 7.818, 25.692], [1.172, 4.314, 25.693], [4.946, 0.82, 24.306], [2.418, 7.82, 24.105], [1.171, 7.816, 25.692], [6.214, 9.538, 22.296], [2.264, 4.957, 17.692], [1.175, 0.815, 25.693], [9.087, 9.568, 24.59], [7.334, 4.621, 17.079], [6.28, 6.254, 21.914], [10.199, 0.817, 24.305], [4.874, 2.541, 20.775], [7.669, 7.816, 24.105], [3.551, 9.551, 22.443], [2.47, 9.568, 26.063], [0.767, 7.836, 20.479], [7.72, 6.071, 26.065], [5.939, 0.864, 20.554], [8.705, 0.832, 20.621], [7.44, 4.341, 21.966], [2.763, 3.104, 15.304], [8.925, 4.358, 20.573], [2.208, 7.822, 21.942], [2.15, 4.252, 22.015], [3.835, 6.072, 24.591], [6.421, 0.818, 25.693], [5.278, 9.568, 26.117], [7.716, 2.568, 26.062], [4.795, 9.661, 20.757], [10.097, 9.624, 20.685], [10.529, 6.066, 26.115], [2.419, 4.319, 24.107], [6.691, 2.044, 18.395], [9.086, 2.566, 24.591], [9.086, 6.066, 24.59], [5.276, 2.572, 26.118], [8.84, 9.493, 22.391], [3.58, 2.65, 22.378], [1.026, 5.93, 22.058], [10.196, 4.314, 24.306], [8.771, 2.61, 22.45], [3.836, 2.571, 24.59], [7.668, 0.818, 24.106], [1.068, 9.538, 22.247], [6.421, 4.32, 25.694], [9.961, 2.477, 20.723], [7.666, 4.32, 24.107], [8.801, 6.123, 22.454], [2.419, 0.821, 24.105], [10.197, 7.817, 24.303], [7.442, 7.919, 22.006], [8.691, 7.636, 20.41], [3.573, 5.964, 22.381], [7.351, 0.84, 22.046], [9.342, 9.439, 18.793], [4.947, 7.82, 24.304], [10.529, 9.566, 26.117], [2.065, 0.794, 22.033], [0.967, 2.608, 22.261], [4.773, 5.988, 20.622], [6.469, 8.539, 19.997], [3.233, 0.679, 16.473], [1.857, 10.177, 18.5], [10.459, 3.389, 16.019], [7.026, 9.812, 17.555], [5.778, 1.279, 15.969], [7.703, 7.179, 17.809], [7.804, 8.659, 18.808], [3.824, 2.478, 18.763], [6.434, 6.021, 17.228], [8.493, 1.55, 16.364], [1.617, 2.262, 17.918], [6.994, 1.041, 17.082], [3.165, 0.648, 18.128], [5.27, 6.204, 18.571], [4.783, 4.476, 16.627], [4.545, 10.172, 18.576], [0.408, 6.172, 15.816], [0.696, 0.825, 20.5], [10.406, 2.064, 17.039], [10.845, 0.598, 16.364], [8.326, 6.408, 13.164], [3.755, 7.813, 20.53], [1.026, 6.248, 17.352], [2.383, 3.609, 18.882], [5.135, 9.844, 13.788], [3.471, 5.72, 14.421], [5.965, 4.251, 20.482], [4.059, 4.139, 15.087], [10.265, 8.402, 13.175], [5.962, 6.652, 15.758], [3.414, 0.772, 20.553], [9.625, 2.393, 18.609], [3.411, 4.422, 20.282]]}, "run_times": ["melt and quench of 2 cells with the learned potential PET-MAD, 64 runs (177 atoms): 2,318 to 9,558 s each on 4 vCPUs (AMD EPYC, Intel Xeon).", "r²SCAN relaxation, 124 runs (177 atoms): 171 to 2,116 s each on 16 vCPUs (AMD EPYC, Intel Xeon).", "HSE06 single point, 3 runs (177 atoms): 938 to 993 s each on 16 vCPUs (AMD EPYC)."]}